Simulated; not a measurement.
{"formula": "AcPdGa", "space_group": "P-6m2", "property": "relaxed structure and formation energy", "method": {"name": "r²SCAN", "program": "dft", "known_error": "On alloys and other crystals with few anions or none in our tests, it missed measured formation enthalpies by 0.05 eV per atom and volumes by 1.5% on average."}, "notes": ["A learned potential took the relaxation's first steps, and DFT finished it. No distortion of lower symmetry was looked for, except any that an order of spins or orbitals brings, so the crystal may be unstable against one.", "The values with spin–orbit coupling rest on a further run, with no atom moved. All the others leave it out.", "The hull is built from a list of measured and predicted phases of these elements, in the same method. Most of those were relaxed by a learned potential and then loosely by DFT, which in a few left the potential's cell as it was.", "In our tests the cohesive energies of 22 transition metals missed by 0.4 eV per atom on average, and a compound carries its elements' errors in proportion.", "The states at the Fermi level are averaged over about 0.1 eV.", "The formation energy is relative to fcc Ac, fcc Pd (ferromagnetic in r²SCAN, unlike the real metal; the moments lower that metal by about 10 meV per Pd atom) and α-Ga.", "Actinium has no stable isotope, so this crystal is radioactive."], "values": {"formation_energy_eV_per_atom": -0.837, "energy_above_hull_meV_per_atom": 0, "cohesive_energy_eV_per_atom": 4.33, "band_gap_eV": 0.0, "states_at_fermi_level_per_eV_per_atom": 0.67, "unenhanced_sommerfeld_coefficient_mJ_per_K2_per_mol_of_atoms": 1.59, "density_g_per_cm3": 8.93, "volume_Å3_per_atom": 25.0, "magnetic_order": "none", "formation_energy_with_spin_orbit_eV_per_atom": -0.843, "band_gap_with_spin_orbit_eV": 0.0, "states_at_fermi_level_with_spin_orbit_per_eV_per_atom": 0.69, "dimensions_of_bonding": 3, "is_polar": false, "nearest_neighbours_Å": {"Pd–Ga": 2.6, "Ac–Ga": 3.36}, "neighbours": {"Ac": "6 Ga at 3.36 Å and 6 Pd at 3.36 Å", "Pd": "3 Ga at 2.60 Å and 6 Ac at 3.36 Å", "Ga": "3 Pd at 2.60 Å and 6 Ac at 3.36 Å"}, "lowest_mixture_of_other_formulas": [{"formula": "AcPd2Ga2", "space_group": "P4/nmm", "share_of_atoms": 0.417, "formation_energy_eV_per_atom": -0.852, "structure_is_by_analogy": true}, {"formula": "AcPd", "space_group": "Cmcm", "share_of_atoms": 0.333, "formation_energy_eV_per_atom": -0.834, "structure_is_by_analogy": true}, {"formula": "AcGa2", "space_group": "P6/mmm", "share_of_atoms": 0.25, "formation_energy_eV_per_atom": -0.759, "structure_is_by_analogy": true}], "energy_above_that_mixture_meV_per_atom": -15}, "structure": {"cell": {"a": 4.512, "c": 4.254}, "sites": [["Ac", "1a", 0, 0, 0], ["Pd", "1d", "1/3", "2/3", 0.5], ["Ga", "1f", "2/3", "1/3", 0.5]], "relaxed_in": "r²SCAN", "before_relaxation": {"source": "a calculated one from the Alexandria database", "space_group": "P-6m2", "cell": {"a": 4.556, "c": 4.187}, "sites": [["Ac", "1a", 0, 0, 0], ["Pd", "1d", "1/3", "2/3", 0.5], ["Ga", "1f", "2/3", "1/3", 0.5]]}}, "notes_on_the_results": {"notes": ["Another structure of this formula, one built by analogy with a form of LaNiGa, in space group P2_1/c, lies 3 meV per atom above the crystal, which counts as a tie, and has nearly the same volume.", "No lower state came from starting with parallel or opposed spins."]}, "run_times": {"relaxation_and_ground_state": ["The learned potential PET-MAD, first guess at the structure, which DFT may not use (3 atoms): 18 s on 4 vCPUs (AMD EPYC).", "r²SCAN single point, 10 runs: from 8 s (3 atoms, 576 k-points, light settings) to 1.9 min (6 atoms, 384 k-points, spin-polarised, light settings) on 4 vCPUs (Intel Xeon), summing to 6.0 min.", "r²SCAN relaxation (3 atoms, 576 k-points, 4 steps): 42 s on 4 vCPUs (Intel Xeon).", "r²SCAN relaxation (3 atoms, 3,600 k-points, 4 steps): 38 s on 16 vCPUs (Intel Xeon).", "r²SCAN single point with band energies (3 atoms, 9×9×9 k-mesh, bands at 255 k-points): 33 s on 4 vCPUs (Intel Xeon).", "r²SCAN single point with density of states (3 atoms, 2,366 k-points): 49 s on 4 vCPUs (Intel Xeon).", "r²SCAN+SOC single point with density of states (3 atoms, 2,366 k-points): 43 s on 16 vCPUs (Intel Xeon).", "Together these used 55 vCPU-minutes."]}}